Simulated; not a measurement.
{"material": "amorphous SiO₂/largely crystalline HfO₂ with an oxide layer of 75% U and 25% Al", "family": "dipole layers between amorphous silica and largely crystalline hafnia", "design": {"dopant": "U", "codopant": "Al", "share": 25}, "added_cations_1e14_per_cm2": {"Al": 1.81, "U": 5.44}, "method": "Learned potentials made this structure. NEP89 quenched the two films, and PET-MAD relaxed them, and then, with every mass set to 25 u, melted the middle of the stack at 5000 K, held it at 3200 K for 4.5 ps, cooled it to 1400 K in 9 ps and then to 100 K, and relaxed it. r²SCAN at 500 eV (PAW, Γ point, dipole correction) then relaxed it for up to 12 steps, towards 0.12 eV/Å. Atoms tagged 0 stayed where the potentials put them, and those tagged 2 moved as one body. The undoped stacks' and crystalline oxides' values were calculated beforehand in the DFT code, with the same PAW files. A threshold shift is the vacuum step of a blank, which is the same stack with a layer of HfO₂, less this stack's.", "check_against_measurements": "This method missed its check: for six elements, differences between mean shifts were 0.32 V off, where 0.25 was allowed and predicting no change gives 0.44. That supports a large change's direction, and not its size. The other quantities are unchecked. Measured with Al alone, in other stacks: +40 mV for each 10¹⁴/cm² (Suarez-Segovia et al., IEEE Electron Device Letters), and +0.12 V for 0.56 nm of its oxide (Zheng et al., IEEE Transactions on Electron Devices, 2022). No measured shift was compared for U.", "limits": "There is no silicon channel, gate metal or fixed charge, and the layer was put at the interface by hand. The potentials have no explicit long-range electrostatics. PET-MAD's energies favour large dipoles more than r²SCAN's do, so it probably exaggerates differences between layers. The slab's free faces can set its gap. The melt's height is fixed by an assumed volume for each oxide, which the added thickness mostly repeats.", "note": "This is one small glass. Its step scatters from glass to glass by 0.6 to 1.2 V, depending on the layer, so only the mean of many is a prediction. A state's shares are as the DFT code divides it among the atoms, and another division would give other shares.", "zero_of_the_shifts": "The blank only adds HfO₂ to HfO₂, which should shift nothing, yet its vacuum step lies 0.26 ± 0.05 V from that of the stack with no layer, for an unknown cause. So the zero of these shifts is unsure by about that much, and those from the blank were mostly more negative than the measured ones. This layer's mean shift is negative from the blank and positive from the stack with no layer, so the calculation doesn't show which way it moves a threshold.", "threshold_shift_of_all_cells_V": {"mean": -0.113, "standard_error": 0.063, "cells": 118, "mean_from_the_stack_with_no_layer": 0.161}, "r2SCAN": {"vacuum_step_hafnia_less_silica_eV": -0.113, "slab_gap_eV": 0.513, "highest_filled_state_shares": {"O": 0.94, "Si": 0.0, "Hf": 0.05, "U": 0.0, "Al": 0.0}, "lowest_empty_state_shares": {"O": 0.1, "Si": 0.01, "Hf": 0.0, "U": 0.89, "Al": 0.0}, "threshold_shift_V": -1.348, "largest_force_left_eV_per_angstrom": 0.089, "dopants": {"Al": {"effective_coordination_number": 4.18, "oxygen_bond_angstrom": 1.807, "share_of_its_oxygens_on_Si": 0.44, "share_of_its_oxygens_on_Hf": 0.56}, "U": {"effective_coordination_number": 3.74, "oxygen_bond_angstrom": 1.957, "share_of_its_oxygens_on_Si": 0.17, "share_of_its_oxygens_on_Hf": 0.5}}, "Si_O_Si_bridges": 43, "oxygens_on_one_Si": 10, "O_O_bonds": 0}, "structure_from_the_learned_potentials": {"cell_angstrom": [10.5, 10.5, 30.0], "elements": "O Si O O O O O O O O O O O Si Si Si O O Si Si O O O O Si Si O Si Si O Si O Si O O O O Si O Si Si O O O Si O O O O O Si O O O O O O O Si O Si O Si O O Si Si Si Si O O O Hf O O Hf Hf O O O O O O O O O O O O Hf O O O Hf O Hf O O O O O O Hf O Hf O O Hf Hf Hf O O Hf O O O Hf Hf O O O O Hf O Hf Hf O Hf O Hf O Hf O O Hf Hf O O O Hf O O O Hf O U U O O O O Al O U O Al U O O O O U O O O O U O O O O O O", "tags": "01100111000100001100110111110001100100111000001010010110000111100011001111121122222111212221111211212221112211212222112211212122112221122211121211111111111111111111111111111", "positions_angstrom": [[9.02, 7.674, 5.994], [8.344, 7.419, 12.018], [3.03, 5.938, 10.711], [6.569, 7.898, 8.603], [5.704, 0.952, 7.645], [1.06, 3.82, 16.802], [8.106, 5.852, 11.648], [2.896, 1.768, 9.383], [7.184, 9.766, 6.056], [5.627, 4.313, 5.428], [6.888, 3.154, 7.312], [0.709, 2.083, 10.822], [9.786, 10.264, 5.953], [10.114, 6.482, 6.332], [3.222, 9.884, 6.274], [6.782, 3.162, 5.684], [5.163, 8.631, 19.257], [9.838, 7.563, 12.624], [4.653, 4.762, 6.693], [9.652, 3.538, 5.968], [5.808, 5.849, 10.319], [0.916, 7.417, 10.548], [3.261, 10.345, 7.826], [5.433, 2.394, 9.729], [2.767, 4.754, 11.809], [1.808, 6.32, 9.698], [1.571, 10.151, 10.143], [0.701, 8.176, 12.019], [9.175, 4.836, 8.59], [6.327, 1.685, 5.193], [5.993, 0.391, 6.121], [6.964, 10.376, 9.762], [0.34, 0.446, 10.906], [0.166, 2.249, 5.827], [3.303, 5.57, 6.269], [1.173, 4.351, 11.863], [5.41, 5.811, 7.659], [2.508, 6.942, 6.686], [6.537, 5.955, 15.297], [6.664, 5.109, 11.536], [7.653, 8.964, 9.296], [2.224, 7.022, 8.278], [3.272, 8.268, 6.193], [9.987, 6.098, 7.924], [8.67, 9.215, 6.484], [1.891, 0.118, 5.652], [8.302, 8.249, 10.592], [4.352, 3.371, 7.53], [0.926, 0.949, 17.604], [10.084, 5.055, 5.521], [0.534, 0.724, 6.356], [9.512, 4.018, 10.012], [1.067, 7.062, 5.974], [8.816, 1.677, 12.499], [3.629, 3.434, 11.394], [8.748, 9.251, 8.106], [8.274, 3.358, 5.112], [9.363, 3.619, 7.551], [5.638, 2.512, 8.118], [4.439, 0.118, 14.016], [4.924, 10.345, 12.507], [3.074, 5.336, 13.264], [0.532, 3.708, 10.519], [4.597, 10.316, 5.553], [0.81, 0.624, 7.985], [6.348, 6.304, 8.859], [3.969, 2.106, 10.537], [2.781, 6.803, 13.952], [2.168, 0.381, 8.875], [7.698, 5.417, 8.854], [0.102, 1.895, 14.543], [1.257, 4.752, 9.399], [4.586, 0.196, 15.966], [0.365, 9.839, 12.143], [6.317, 0.854, 17.234], [2.045, 0.887, 24.455], [1.751, 0.029, 20.784], [4.288, 7.331, 14.342], [3.794, 7.286, 24.887], [3.793, 10.093, 24.828], [7.292, 10.095, 24.835], [7.295, 2.036, 24.886], [3.794, 4.843, 24.833], [8.758, 3.723, 18.872], [7.345, 9.109, 21.178], [0.225, 8.883, 21.184], [9.034, 4.89, 22.879], [2.406, 1.592, 19.832], [9.043, 7.611, 23.072], [9.043, 0.889, 24.458], [5.542, 10.138, 22.874], [3.88, 3.678, 21.319], [3.642, 9.192, 21.241], [2.251, 2.42, 18.031], [5.247, 2.565, 14.837], [2.044, 6.138, 24.46], [6.806, 3.697, 17.048], [3.488, 7.002, 17.795], [9.033, 10.139, 22.873], [7.612, 0.038, 14.78], [7.292, 4.846, 24.841], [5.543, 4.89, 22.878], [5.545, 0.888, 24.459], [10.271, 9.744, 15.63], [5.153, 7.078, 16.581], [1.635, 6.55, 20.211], [3.794, 2.034, 24.885], [0.295, 3.474, 23.36], [2.239, 5.565, 16.933], [0.098, 7.541, 19.509], [2.042, 4.885, 22.877], [5.7, 3.922, 19.398], [3.796, 8.724, 23.356], [2.045, 2.359, 23.068], [5.544, 7.611, 23.074], [2.041, 10.134, 22.872], [9.112, 2.762, 20.597], [7.465, 5.487, 19.114], [0.292, 10.093, 24.825], [0.295, 7.286, 24.885], [5.394, 8.984, 16.293], [9.359, 0.477, 10.273], [0.294, 8.723, 23.355], [4.9, 8.794, 12.119], [7.294, 3.479, 23.362], [9.026, 10.075, 20.555], [7.295, 7.287, 24.888], [3.795, 3.475, 23.359], [0.404, 3.701, 21.151], [5.548, 9.856, 20.693], [0.296, 2.034, 24.884], [9.043, 6.14, 24.463], [5.546, 2.361, 23.073], [5.246, 1.109, 19.894], [3.486, 7.68, 19.7], [5.545, 6.139, 24.463], [9.044, 2.363, 23.071], [0.293, 4.844, 24.83], [10.449, 1.001, 20.87], [2.215, 4.673, 20.739], [1.973, 9.213, 19.196], [2.044, 7.608, 23.07], [8.037, 1.14, 19.831], [7.294, 8.728, 23.359], [8.016, 3.363, 14.805], [6.084, 2.266, 18.453], [0.951, 9.494, 17.184], [4.119, 5.109, 16.159], [1.984, 7.805, 12.935], [6.524, 6.584, 17.82], [3.96, 1.866, 17.256], [5.268, 4.901, 21.053], [6.432, 0.526, 12.322], [9.21, 3.68, 16.62], [9.051, 1.845, 16.787], [5.551, 7.435, 13.057], [9.13, 0.91, 14.61], [5.754, 5.571, 12.815], [7.233, 7.891, 13.055], [2.752, 9.875, 16.338], [9.106, 6.418, 19.62], [5.954, 4.22, 15.011], [9.754, 9.313, 18.772], [9.185, 5.464, 16.613], [6.586, 5.992, 20.689], [6.92, 3.504, 11.484], [7.621, 1.47, 11.009], [4.082, 0.804, 11.463], [1.896, 6.561, 15.257], [7.441, 3.418, 21.304], [0.843, 7.33, 17.594], [3.95, 6.072, 20.735], [2.534, 4.321, 18.758]]}, "structure_after_r2SCAN": {"cell_angstrom": [10.5, 10.5, 30.0], "elements": "O Si O O O O O O O O O O O Si Si Si O O Si Si O O O O Si Si O Si Si O Si O Si O O O O Si O Si Si O O O Si O O O O O Si O O O O O O O Si O Si O Si O O Si Si Si Si O O O Hf O O Hf Hf O O O O O O O O O O O O Hf O O O Hf O Hf O O O O O O Hf O Hf O O Hf Hf Hf O O Hf O O O Hf Hf O O O O Hf O Hf Hf O Hf O Hf O Hf O O Hf Hf O O O Hf O O O Hf O U U O O O O Al O U O Al U O O O O U O O O O U O O O O O O", "tags": "01100111000100001100110111110001100100111000001010010110000111100011001111121122222111212221111211212221112211212222112211212122112221122211121211111111111111111111111111111", "positions_angstrom": [[9.02, 7.674, 5.994], [8.368, 7.468, 12.017], [3.029, 6.023, 10.754], [6.569, 7.898, 8.603], [5.704, 0.952, 7.645], [1.008, 4.482, 17.061], [8.102, 5.9, 11.672], [2.891, 1.79, 9.367], [7.184, 9.766, 6.056], [5.627, 4.313, 5.428], [6.888, 3.154, 7.312], [0.752, 2.14, 10.89], [9.786, 10.264, 5.953], [10.114, 6.482, 6.332], [3.222, 9.884, 6.274], [6.782, 3.162, 5.684], [5.133, 9.419, 19.334], [9.861, 7.573, 12.62], [4.653, 4.762, 6.693], [9.652, 3.538, 5.968], [5.807, 5.877, 10.326], [0.903, 7.466, 10.526], [3.261, 10.345, 7.826], [5.427, 2.41, 9.732], [2.773, 4.844, 11.858], [1.818, 6.363, 9.717], [1.578, 10.189, 10.158], [0.697, 8.225, 12.001], [9.175, 4.836, 8.59], [6.327, 1.685, 5.193], [5.993, 0.391, 6.121], [6.99, 10.376, 9.826], [0.369, 0.509, 10.928], [0.166, 2.249, 5.827], [3.303, 5.57, 6.269], [1.18, 4.429, 11.9], [5.41, 5.811, 7.659], [2.508, 6.942, 6.686], [6.47, 6.418, 15.343], [6.649, 5.182, 11.579], [7.656, 8.961, 9.296], [2.224, 7.022, 8.278], [3.272, 8.268, 6.193], [9.987, 6.098, 7.924], [8.67, 9.215, 6.484], [1.891, 0.118, 5.652], [8.352, 8.258, 10.568], [4.352, 3.371, 7.53], [0.929, 1.729, 17.702], [10.084, 5.055, 5.521], [0.534, 0.724, 6.356], [9.539, 4.039, 10.018], [1.067, 7.062, 5.974], [8.813, 1.717, 12.504], [3.622, 3.532, 11.368], [8.748, 9.251, 8.106], [8.274, 3.358, 5.112], [9.363, 3.619, 7.551], [5.638, 2.512, 8.118], [4.44, 0.507, 14.093], [4.872, 10.566, 12.621], [3.072, 5.442, 13.32], [0.561, 3.76, 10.556], [4.597, 10.316, 5.553], [0.81, 0.624, 7.985], [6.348, 6.304, 8.859], [3.941, 2.176, 10.535], [2.774, 6.938, 13.977], [2.168, 0.381, 8.875], [7.698, 5.417, 8.854], [-0.193, 2.851, 14.748], [1.29, 4.783, 9.43], [4.693, 0.816, 16.044], [0.338, 9.871, 12.113], [6.324, 1.453, 17.462], [2.027, 1.689, 24.574], [1.733, 0.744, 20.924], [4.27, 7.498, 14.357], [3.776, 8.088, 25.006], [3.776, 10.895, 24.947], [7.275, 10.897, 24.954], [7.278, 2.838, 25.005], [3.777, 5.646, 24.952], [8.812, 4.524, 18.979], [7.332, 9.911, 21.291], [0.201, 9.63, 21.27], [9.017, 5.692, 22.998], [2.454, 2.281, 19.995], [9.026, 8.414, 23.191], [9.026, 1.692, 24.577], [5.525, 10.94, 22.993], [3.862, 4.489, 21.425], [3.601, 9.928, 21.338], [2.354, 3.095, 18.226], [5.158, 2.969, 15.038], [2.027, 6.94, 24.579], [6.827, 4.33, 17.144], [3.49, 7.692, 17.835], [9.016, 10.941, 22.992], [7.368, 0.815, 14.967], [7.275, 5.648, 24.96], [5.526, 5.692, 22.997], [5.528, 1.691, 24.578], [10.189, 10.662, 15.702], [5.166, 7.631, 16.64], [1.603, 7.244, 20.028], [3.777, 2.836, 25.004], [0.278, 4.277, 23.479], [2.271, 6.184, 17.124], [0.065, 8.36, 19.566], [2.024, 5.688, 22.996], [5.717, 4.645, 19.497], [3.779, 9.526, 23.476], [2.028, 3.161, 23.187], [5.527, 8.413, 23.193], [2.024, 10.937, 22.991], [9.129, 3.56, 20.743], [7.438, 6.228, 19.306], [0.275, 10.896, 24.944], [0.278, 8.088, 25.004], [5.372, 9.525, 16.285], [9.388, 0.613, 10.261], [0.277, 9.525, 23.474], [4.903, 9.01, 12.28], [7.277, 4.282, 23.481], [9.007, 10.877, 20.681], [7.278, 8.09, 25.007], [3.778, 4.277, 23.478], [0.405, 4.5, 21.257], [5.512, 10.59, 20.826], [0.279, 2.837, 25.003], [9.026, 6.942, 24.582], [5.529, 3.164, 23.192], [5.265, 1.882, 20.103], [3.47, 8.461, 19.739], [5.528, 6.941, 24.582], [9.027, 3.165, 23.19], [0.276, 5.646, 24.95], [10.454, 1.77, 21.011], [2.198, 5.479, 20.862], [1.948, 9.951, 19.286], [2.027, 8.411, 23.189], [8.043, 1.957, 19.951], [7.276, 9.53, 23.478], [7.831, 3.815, 14.873], [6.13, 2.938, 18.623], [0.921, 10.321, 17.261], [4.112, 5.604, 16.376], [1.996, 7.888, 12.903], [6.516, 7.208, 17.902], [4.093, 2.59, 17.5], [5.211, 5.722, 21.186], [6.38, 0.743, 12.305], [9.262, 4.384, 16.784], [8.966, 2.573, 17.029], [5.572, 7.598, 13.114], [8.888, 1.738, 14.822], [5.757, 5.717, 12.849], [7.257, 8.009, 13.016], [2.821, 10.704, 16.515], [9.053, 7.269, 19.686], [5.845, 4.669, 15.176], [9.763, 10.166, 18.871], [9.274, 6.151, 16.617], [6.488, 6.838, 20.788], [6.92, 3.576, 11.481], [7.644, 1.532, 11.008], [4.009, 0.913, 11.508], [1.882, 6.79, 15.29], [7.463, 4.279, 21.385], [0.79, 8.266, 17.557], [3.875, 6.901, 20.884], [2.613, 4.982, 18.902]]}, "run_times": ["melt and quench of 2 cells with the learned potential PET-MAD, 64 runs (173 atoms): 2,999 to 6,741 s each on 4 vCPUs (AMD EPYC, Intel Xeon).", "r²SCAN relaxation, 126 runs (173 atoms): 633 to 6,068 s each on 16 vCPUs (AMD EPYC, Intel Xeon).", "HSE06 single point, 4 runs (173 atoms): 687 to 966 s each on 16 vCPUs (AMD EPYC, Intel Xeon)."]}